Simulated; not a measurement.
{"formula": "Y2ZnPdO6", "space_group": "P2_1/c", "property": "Bader charges", "method": {"name": "r²SCAN, with Bader's analysis of the density", "program": "our DFT code", "known_error": "In our tests on over 100 crystals, our DFT code's and VASP's mean charges of an element differed by 0.01 e in the median, and by about 0.3 e at most, in perchlorates, where our DFT code's match a calculation with all the electrons."}, "notes": ["A Bader charge is not an oxidation state: in a salt it's usually smaller, and in an alloy it also counts how the atoms share the space.", "Our own script averages the atoms' charges, and gives any maximum of the density on a bond between two like atoms of a non-metal or metalloid to those atoms.", "The remaining notes are on the crystal's structure and ground state.", "The gap of an oxide of Zn, Cd, In or tetravalent Sn in r²SCAN is often half the real one."], "values": {"mean_charges_e": {"Y": 2.25, "Zn": 1.38, "Pd": 1.42, "O": -1.22}, "mean_basin_volumes_Å3": {"Y": 12.1, "Zn": 8.2, "Pd": 10.7, "O": 11.9}}, "structure": {"cell": {"a": 5.298, "b": 5.687, "c": 9.269, "beta": 124.82}, "sites": [["Y", "4e", 0.2715, 0.0766, 0.749], ["Zn", "2a", 0, 0, 0], ["Pd", "2d", 0.5, 0, 0.5], ["O", "4e", 0.1323, 0.0454, 0.2529], ["O", "4e", 0.249, 0.6895, 0.0583], ["O", "4e", 0.3796, 0.1988, 0.0614]], "relaxed_in": "r²SCAN", "starting_structure": "a calculated one from the Alexandria database"}, "ground_state": {"method": "r²SCAN", "program": "our DFT code", "energy_above_hull_meV_per_atom": 24, "magnetic_order": "none"}, "run_times": {"this_property": ["Our DFT code, r²SCAN single point with Bader charges (20 atoms, 180 k-points): 11 s on 16 vCPUs (AMD EPYC)."]}}